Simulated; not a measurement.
{"formula": "CoGa2O4", "space_group": "Imma", "property": "a magnetic insulator's quasiparticle gap, and each spin's band edges", "method": {"name": "spin-polarised G₀W₀, starting from the crystal as relaxed in r²SCAN+U (U = 2.3 eV on Co)", "program": "VASP 6.6.1", "settings": {"start": "HSE06"}, "as_run": ["G₀W₀ from HSE06, by VASP, on its structure and magnetic order from r²SCAN+U, with the screening's full dependence on frequency and without spin–orbit coupling or phonons. The d orbitals of Co are filled as in the ground state, but neither HSE06 nor G₀W₀ has a U.", "The shifts are those of like states in PBEsol+U, at the edges' k-points and others near them in energy. They are found in a fixed potential, so any reordering of the d orbitals is left out."], "by_quantity": ["band gap, least direct gap: G₀W₀ from HSE06", "band gap: G₀W₀ from HSE06 with spin–orbit coupling"], "spin_orbit_shift_from": {"band gap": "PBEsol+U"}, "in_general": "One step of many-body perturbation theory corrects each spin's band edges, in the ground state's magnetic order. Multiplets and phonons are left out, as is spin–orbit coupling unless named. Against 15 magnets' measured, mostly optical gaps, G₀W₀ from r²SCAN missed by 0.35 eV on average. From HSE06 it was near for Mn²⁺, and otherwise 0.8–1.8 eV too wide. In one more, nearly gapless in r²SCAN, both were far too narrow. VASP calculates every self-energy. Our own scripts extrapolate its results in mesh and basis, carry the basis's effect from state to state by a fit, interpolate between k-points, and add spin–orbit shifts from r²SCAN+U, or else PBEsol+U.", "caveats": ["In tests on several magnets, a second GW code with other pseudopotentials gave gaps up to 0.6 eV wider or narrower, which the stated numerical error doesn't cover.", "The real crystal is a cubic spinel with somewhat over half its Co on octahedral sites, mixed with Ga, and the rest on tetrahedral ones. This is an ordered model with all of it on octahedral sites, in Imma, whose a and b axes lie at 45° to the cube's."]}, "notes": ["G₀W₀ from HSE06, by VASP, on its structure and magnetic order from r²SCAN+U, with the screening's full dependence on frequency and without spin–orbit coupling or phonons. The d orbitals of Co are filled as in the ground state, but neither HSE06 nor G₀W₀ has a U."], "caution": "Some of these results are doubtful; see the notes after them.", "structure": {"cell": {"a": 5.794, "b": 5.935, "c": 8.356}, "sites": [["Co", "4c", 0.25, 0.25, 0.25], ["Ga", "4a", 0, 0, 0], ["Ga", "4e", 0, 0.25, 0.6345], ["O", "8h", 0, 0.0043, 0.235], ["O", "8i", 0.2349, 0.25, 0.9978]], "relaxed_in": "r²SCAN+U (U = 2.3 eV on Co)", "starting_structure": "a calculated one from the Alexandria database"}, "values": {"band_gap_by_G₀W₀_from_HSE06_in_eV": 3.35, "least_direct_gap_within_one_spin_by_G₀W₀_from_HSE06_in_eV": 3.35, "splitting_of_the_conduction_edge_between_the_spins_by_G₀W₀_from_HSE06_in_eV": 0, "splitting_of_the_valence_edge_between_the_spins_by_G₀W₀_from_HSE06_in_eV": 0, "edges_in_opposite_spins_by_G₀W₀_from_HSE06": false, "band_gap_of_the_HSE06_run_from_which_G₀W₀_starts_in_eV": 2.63, "margin_from_the_conduction_edge_up_to_the_lowest_empty_d_level_by_G₀W₀_from_HSE06_in_eV": 2.4, "band_gap_by_G₀W₀_from_HSE06_with_spin–orbit_coupling_in_eV": 3.33, "splitting_of_the_conduction_edge_between_the_spins_by_G₀W₀_from_HSE06_with_spin–orbit_coupling_in_eV": 0, "margin_from_the_conduction_edge_up_to_the_lowest_empty_d_level_by_G₀W₀_from_HSE06_with_spin–orbit_coupling_in_eV": 2.4}, "notes_on_the_results": {"notes": ["Band gap by G₀W₀: 3.35 eV, direct. That is in the zone of the magnetic cell, which is twice as large as the crystal's primitive cell and folds its bands. Other k-points, in another valley or along a flat band, lie so near an edge in energy that whether the gap is direct is too close to tell.", "By their charge within the atoms' spheres, the states at the top are 76% Co d and 15% O p, and those at the bottom 28% Ga s and 25% O s. At the k-points that were calculated, the lowest empty level with 35% or more of its charge in d orbitals lies 2.40 eV above the bottom. It has 72% in them, with most on Co. In HSE06 that margin is 1.94 eV. In these runs HSE06's own gap is 2.63 eV, and these two states lie 2.78 eV apart in it. The electrons' permittivity ε∞, in the RPA on HSE06's orbitals, is 3.6 on the finest mesh, and 3.8 on the one before. The quasiparticles' weights Z are 0.76 at the top and 0.85 at the bottom.", "Convergence: meshes of 2 and 8 k-points, with the screening and the empty bands cut off at 100 eV, put the two edge states 3.10 eV apart. Extrapolating the mesh changes that by +0.01 eV, and extrapolating the basis by +0.24 eV. These steps are numerical, and only their sum is G₀W₀'s gap. The basis's effect was found by G₀W₀ from r²SCAN+U on a coarse mesh, in the chemical cell with parallel spins, with cutoffs of up to 380 eV, and carried to these states by a fit on their orbitals. The gap's numerical error is about ±0.20 eV, mostly from the basis.", "With spin–orbit coupling and the spins along c, the gap is 3.33 eV and the lowest empty d level lies 2.40 eV above the bottom. The shifts are those of like states in PBEsol+U, at the edges' k-points and others near them in energy. They are found in a fixed potential, so any reordering of the d orbitals is left out. Self-consistent r²SCAN+U was tried first, but didn't finish, or didn't reach this state or find its like levels."], "on_the_method": {"caveats": ["Its least direct gap is in the zone of its magnetic cell, which is larger than the crystal's primitive cell and folds its bands, so an indirect gap can appear direct.", "The gap's numerical error is about ±0.20 eV, mostly from the basis."], "uncertainty_of_the_calculation": {"band gap": "0.2 eV"}}}, "run_times": {"this_calculation": ["VASP, G₀W₀@HSE06 quasiparticle energies with ground states in r²SCAN+U and HSE06 (28 atoms, 2 k-points, 816 bands, 100 eV screening cutoff, spin-polarised): 39 min on 16 vCPUs (AMD EPYC).", "VASP, G₀W₀@HSE06 quasiparticle energies with ground states in r²SCAN+U and HSE06 (28 atoms, 2×2×2 k-mesh, 832 bands, 100 eV screening cutoff, spin-polarised): 4.9 h on 32 vCPUs (AMD EPYC).", "VASP, G₀W₀@r²SCAN+U quasiparticle energies with their ground state (14 atoms, 4 k-points, 416 bands, 100 eV screening cutoff, spin-polarised): 4.4 min on 16 vCPUs (Intel Xeon).", "VASP, G₀W₀@r²SCAN+U quasiparticle energies with their ground state, 2 runs (14 atoms, 4 k-points, spin-polarised): 22 min (1,440 bands, 260 eV screening cutoff) and 86 min (2,496 bands, 380 eV screening cutoff) on 32 vCPUs.", "VASP, r²SCAN+U band energies with and without spin–orbit coupling, including their ground state, with its SCF unconverged (28 atoms, 2 k-points, spin-polarised): 73 min on 16 vCPUs (AMD EPYC).", "VASP, PBEsol+U band energies with and without spin–orbit coupling, including ground states in r²SCAN+U and PBEsol+U (28 atoms, 2 k-points, spin-polarised): 18 min on 16 vCPUs (AMD EPYC).", "Together these used 251 vCPU-hours."]}}